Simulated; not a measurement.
{"formula": "Ca2Ga2GeO7", "space_group": "P2_1", "property": "orbital make-up of the electronic states", "method": {"name": "r²SCAN, with Löwdin's projections of the states", "program": "our DFT code", "known_error": "In our tests on 61 crystals, our DFT code and VASP agreed within 0.05 eV on a centre and 1 point on a share nine times in ten, but another choice of orbitals often changes a share by 10 to 60% of itself, and typically moves a centre by 0.1 eV, or by 0.3 for an early metal's d and 0.7 for a metal's p."}, "notes": ["Our DFT code projects the states on free atoms' orbitals, made orthogonal by Löwdin's method, and our own script averages over energy, so counts and shares are approximate.", "A shell's centre is the mean energy of the middle 80% of its filled states, over all its element's atoms, and its marks are the means around their 10% and 90% points. Its count includes its share of the bonds, so a formally empty shell has one too.", "What a shell has below the lowest energy that is counted, as in the 2s bands of N, O and F, is left out, so its count can be short.", "Energies are from the valence-band top, and states are counted down to −12 eV, or −17 for Ga 4s and Ge 4s. A shell may have gaps between its marks, so its centre is a mean and needn't be a level. Weight in a distant band can pull a mark far out, and the centre too.", "The shares of the highest filled and the lowest empty state are means over any states that are degenerate with them. Those within 0.3 eV can differ, since a flatter band nearby can outweigh that state.", "The empty d shell of Ca is projected on for the shares, and not for the counts.", "The d shell of Ca is wide enough to take in part of the neighbours' states, so its weight in the filled states can be too high.", "The remaining notes are on the crystal's structure and ground state.", "The gap in r²SCAN is typically 20 to 30% too narrow, by our tests."], "caution": "Some of these results are doubtful; see the notes after them.", "values": {"filled_shells": {"Ga 4s": {"electrons_per_atom": 0.5, "centre_eV": -5.12, "lower_mark_eV": -9.5, "upper_mark_eV": -3.2}, "Ga 4p": {"electrons_per_atom": 0.8, "centre_eV": -2.96, "lower_mark_eV": -5.3, "upper_mark_eV": -1.4}, "Ge 4s": {"electrons_per_atom": 0.6, "centre_eV": -6.69, "lower_mark_eV": -11.5, "upper_mark_eV": -4.7}, "Ge 4p": {"electrons_per_atom": 1.0, "centre_eV": -3.68, "lower_mark_eV": -5.0, "upper_mark_eV": -2.0}, "O 2p": {"electrons_per_atom": 5.1, "centre_eV": -1.86, "lower_mark_eV": -4.6, "upper_mark_eV": -0.3}}, "shares_within_0.3_eV_of_the_valence_band_top_percent": {"O 2p": 94, "Ca 3d": 3, "Ga 4p": 1, "the rest": 3}, "shares_within_0.3_eV_of_the_conduction_band_bottom_percent": {"Ga 4s": 13, "O 2p": 13, "Ge 4s": 7, "Ca 3d": 2, "Ga 4p": 1, "the rest": 64}, "shares_of_the_highest_filled_state_percent": {"O 2p": 95, "Ca 3d": 2, "the rest": 2}, "shares_of_the_lowest_empty_state_percent": {"Ga 4s": 14, "O 2p": 10, "Ge 4s": 7, "Ca 3d": 1, "the rest": 68}}, "structure": {"cell": {"a": 5.183, "b": 7.878, "c": 7.905, "beta": 91.38}, "sites": [["Ca", "2a", 0.004, 0, 0.3942], ["Ca", "2a", 0.0259, 0.317, 0.0704], ["Ga", "2a", 0.4695, 0.5233, 0.8966], ["Ga", "2a", 0.497, 0.6673, 0.2558], ["Ge", "2a", 0.4519, 0.812, 0.6072], ["O", "2a", 0.1869, 0.024, 0.1109], ["O", "2a", 0.2168, 0.3074, 0.3912], ["O", "2a", 0.2901, 0.3332, 0.8206], ["O", "2a", 0.2979, 0.5661, 0.0931], ["O", "2a", 0.2815, 0.7479, 0.4204], ["O", "2a", 0.2994, 0.0097, 0.6331], ["O", "2a", 0.3025, 0.6859, 0.7609]], "relaxed_in": "r²SCAN", "starting_structure": "a calculated one from the Materials Project"}, "ground_state": {"method": "r²SCAN", "program": "our DFT code", "energy_above_hull_meV_per_atom": 23, "magnetic_order": "none"}, "notes_on_the_results": {"notes": ["The rest of the states lies in shells that aren't named, such as most elements' outer s, or in no orbital, as between the atoms. At the conduction-band bottom it is so large that the named shells are a poor description. Most metals' empty p shells aren't projected on, so their neighbours' counts and shares take in part of that weight."]}, "run_times": {"this_property": ["Our DFT code, r²SCAN single point with density of states, 2 runs (24 atoms, 80 k-points, 539-point k-mesh for the density of states): 90 to 93 s each on 16 vCPUs (AMD EPYC).", "Of these, the runs added for the analysis of the shells (methods run: r²SCAN) used 24 vCPU-minutes.", "Of these, the runs added for the analysis of the band edges (methods run: r²SCAN) used 25 vCPU-minutes.", "A calculation may also rest on runs that weren't added for it."]}}